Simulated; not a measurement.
{"formula": "CsNdCdTe3", "space_group": "Cmcm", "property": "Bader charges", "method": {"name": "r²SCAN+rVV10, with Bader's analysis of the density", "program": "our DFT code", "known_error": "In our tests on ten compounds of lanthanides with 4f in the core, our DFT code's charge on the lanthanide was 0.03 to 0.08 e higher than VASP's, and no other element's differed by more."}, "notes": ["Sites are numbered by element in the order of the structure's list, and are given only where an element's atoms differ by 0.05 e or more.", "A Bader charge is not an oxidation state: in a salt it's usually smaller, and in an alloy it also counts how the atoms share the space.", "Our own script averages the atoms' charges, and gives any maximum of the density on a bond between two like atoms of a non-metal or metalloid to those atoms.", "The values leave out spin–orbit coupling.", "The remaining notes are on the crystal's structure and ground state.", "Nd is calculated as trivalent, with its 4f electrons held in the core, so their moment and levels are left out. Its PAW file is pslibrary's, regenerated with an added f projector that was set by agreement with VASP.", "The gap in r²SCAN+rVV10 is typically 20 to 30% too narrow, by our tests.", "With spin–orbit coupling a gap in r²SCAN+rVV10 is usually too narrow, so it needn't be nearer the real one than the gap without.", "The ground state's values with spin–orbit coupling are our DFT code's without it, plus the changes that VASP finds in r²SCAN, since our DFT code can't add it with our PAW files that hold 4f electrons in the core."], "caution": "The crystal's structure or ground state is in some doubt; see the notes after the results.", "values": {"mean_charges_e": {"Cs": 0.79, "Nd": 1.78, "Cd": 0.48, "Te": -1.01}, "charges_of_unlike_sites_e": {"Te1": -0.97, "Te2": -1.04}, "mean_basin_volumes_Å3": {"Cs": 39.7, "Nd": 21.3, "Cd": 22.7, "Te": 48.8}}, "structure": {"cell": {"a": 4.584, "b": 16.707, "c": 12.011}, "sites": [["Cs", "4c", 0, 0.2526, 0.25], ["Nd", "4a", 0, 0, 0], ["Cd", "4c", 0, 0.5399, 0.25], ["Te", "4c", 0, 0.9349, 0.25], ["Te", "8f", 0, 0.372, 0.5514]], "relaxed_in": "r²SCAN+rVV10", "starting_structure": "a measured one from the Crystallography Open Database"}, "ground_state": {"method": "r²SCAN+rVV10", "program": "our DFT code", "energy_above_hull_meV_per_atom": 0, "magnetic_order_without_4f_moments": "none"}, "notes_on_the_results": {"notes": ["The remaining notes are on the crystal's structure and ground state.", "The ground state's band edges weren't searched for again with spin–orbit coupling, so its gap with that may be too wide."]}, "run_times": {"this_property": ["Our DFT code, r²SCAN+rVV10 single point with Bader charges (12 atoms, 96 k-points): 54 s on 4 vCPUs (AMD EPYC)."]}}